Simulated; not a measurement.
{"step": "Ti(N(CH3)2)2(NH2)Cl2* → Ti(N(CH3)2)2(NH2)Cl* + Cl*", "face": "TiN(100)", "about": "Part of a network of reactions for the thermal atomic layer deposition of TiN on itself. The slab was cut from the crystal at rev-vdW-DF2's lattice (a = 4.230 Å), and is 6.4 Å thick, with its lowest 50% of atoms held and N and Ti outermost. In rev-vdW-DF2 it had the lowest surface energy of 6 endings with the film's own formula, of 6 low-index faces that aren't polar, each in its smallest cell. In rev-vdW-DF2's tests of this slab with Cl, CO and an adatom, a finer k-mesh than the energies' moved an energy of adsorption by up to 0.03 eV (1.4%), a wider cell (where the site was the same) by 0.010 eV (0.5%), and more held layers by 0.12 eV (6.2%), where the percentages are of those energies' mean size. Its low work function can bring the program's warning of density in the vacuum, but 7.5 Å more vacuum moved the energies of NH₃, NH₂ and Br by under 0.001 eV (0.1% of their binding). Vibrations are taken on a rigid slab, so by the reduced mass the stretch of a bond to one of its N, other than H's, can be a quarter or more too low.", "method": "Plane-wave PAW DFT in our DFT code. rev-vdW-DF2 made the structures and vibrations, from starts that learned potentials proposed, and r²SCAN+rVV10, optB88-vdW and RPBE are single points on those structures. optB88-vdW is close kin to rev-vdW-DF2, so their agreement shows little, and RPBE has no dispersion, so it binds large fragments too weakly. A star marks what is adsorbed. Each fragment is alone in its cell on a clean face, where a film that grows is crowded and rough. Energies are electronic, with no zero-point energy unless they say so. The slab is Ti60N60, with its lowest 60 atoms held, in a cell of 1.34 nm² by 25 Å, with a dipole correction. Its k-mesh is 2×2 shifted for structures and 2×2 shifted for energies, which are extrapolated from a Gaussian smearing of 0.2 eV. Each energy had a search for lower electronic states. rev-vdW-DF2's also tested for a magnet, and the other methods have spin only where it found one. Wavenumbers are with the slab held still, so by the reduced mass the stretch of a bond to one of its atoms is too low, by up to about half where that atom is much the lighter. Reactants and products are each at their lowest found, and apart, from runs that aren't among those timed here. Atoms count as bonded within 1.22 times the sum of their covalent radii plus 0.1 Å, and hollows of different stacking aren't told apart.", "search": "The learned potential PET-MAD began 18 scans and 40 guesses with the bonds half made, and refined the lowest, which it also tried at 24 other places. Another learned potential climbed from 32 copies of the lowest tops. DFT tried 2 of the lowest paths, and a lower one may exist. Moves between sites and conformers are taken to be faster than the step. One calculator jumped between all these structures, which is the likely cause of any warning on its trajectory's energy.", "known_errors": ["Against 15 barriers of small molecules on Ru, Rh, Ir and NiAl, derived from measurements (three are those of functionals that match molecular beams, one of them RPBE), the mean absolute error was 0.41 eV (46% of the mean size) in rev-vdW-DF2, 0.50 (55%) in r²SCAN+rVV10, 0.35 (39%) in optB88-vdW and 0.16 (18%) in RPBE. On average rev-vdW-DF2 put the 7 from the gas 0.56 eV (77%) too low, the 5 splittings on the surface 0.29 eV (31%) too low and the 3 recombinations 0.28 eV (22%) too high. In rev-vdW-DF2, 29 differences between them of over 0.2 eV (0.87 on average) were 58% off, and 86% had the right sign. So rev-vdW-DF2 missed our pass mark (0.2 eV and 25%, with differences under 50% off and 85% right in sign). RPBE met it. Trends between faces are barely tested. No measured case had a halogen, a precursor or a large ligand, or was on Mo or a silicide.", "In all 26 whole reactions that were checked against tabulated enthalpies (of metal halides, carbonyls and RuO₄), all four methods put the way from the gaseous precursor to the film too far uphill, by a mean 1.6 to 1.9 eV a molecule (47% to 57% of the mean size). Their spread doesn't show this error, and how it's shared among the steps is unknown.", "A random 162 steps were searched again on PET-MAD alone, about three times as hard and from another seed. In rev-vdW-DF2 its top was over 0.1 eV lower (about 14% of a typical barrier) in 24, and that much higher in 11. Only 10 of the lower ones were converged saddles that lead to the products, and those were at most 0.5 eV lower.", "As a test of the program alone, VASP made r²SCAN+rVV10 single points on the same structures for 1099 steps of smaller fragments without spin. Its barriers differed from our DFT code's by a mean 0.004 eV (0.6% of their mean size), and by at most 0.03."], "outcome": "The top is a saddle that was converged on DFT's forces, with a negative curvature along its mode. DFT relaxations from its two sides gave the structures before and after it. Those could stop at 0.05 eV/Å, so either may be a shelf and no true minimum.", "top_above_the_reactants_eV": {"rev-vdW-DF2": 0.57, "r²SCAN+rVV10": 0.64, "optB88-vdW": 0.56, "RPBE": 0.48, "range": "0.16 eV, 28% of their mean size (0.08 eV without RPBE)"}, "reaction_energy_eV": {"rev-vdW-DF2": -0.11, "r²SCAN+rVV10": -0.13, "optB88-vdW": -0.13, "RPBE": -0.17, "range": "0.06 eV, 44% of their mean size (0.02 eV without RPBE)", "signs": "agree"}, "rates": {"about": "By transition-state theory, at kT/h over the highest in free energy of the top and the two sides, with no tunnelling, diffusion or count of equivalent paths. Where two fragments meet, a constant is per site, and is to be multiplied by both coverages. The adsorbate's atoms vibrate harmonically on a rigid slab, with imaginary modes and those under 50 cm⁻¹ raised to that, which understates the entropy of what is loosely bound.", "°C": [200, 300, 400], "forward": {"rev-vdW-DF2_zero_point_change_to_the_top_eV": -0.01, "rev-vdW-DF2_prefactor_over_the_top_at_300_°C_per_s": "4.5e+12", "log10_rate_constant_per_s": {"rev-vdW-DF2": [6.7, 7.7, 8.5], "r²SCAN+rVV10": [5.9, 7.1, 8.0], "optB88-vdW": [6.7, 7.8, 8.5], "RPBE": [7.6, 8.5, 9.1], "range": [1.7, 1.4, 1.1], "range_without_RPBE": [0.8, 0.7, 0.5]}}, "backward": {"rev-vdW-DF2_zero_point_change_to_the_top_eV": 0.0, "rev-vdW-DF2_prefactor_over_the_top_at_300_°C_per_s": "3.0e+12", "log10_rate_constant_per_s": {"rev-vdW-DF2": [5.2, 6.5, 7.4], "r²SCAN+rVV10": [4.3, 5.7, 6.7], "optB88-vdW": [5.1, 6.4, 7.3], "RPBE": [5.5, 6.7, 7.6], "range": [1.2, 1.0, 0.9], "range_without_RPBE": [0.9, 0.8, 0.7]}}}, "in_rev-vdW-DF2": {"apart": {"Ti(N(CH3)2)2(NH2)Cl2*": "Ti to 1 N and 4 Ti; N to 1 Ti (×3); Cl to 1 Ti", "Ti(N(CH3)2)2(NH2)Cl*": "Ti to 1 N and 4 Ti; N to 1 Ti (×3); Cl to 1 Ti", "Cl*": "Cl to 1 Ti"}, "along_the_path": {"before": {"eV_against_the_top_on_the_structures_mesh": -0.31, "parting_Ti1–Cl20_Å": 2.56, "bonded": "Ti to 1 N and 4 Ti; N to 1 Ti (×3); Cl to 1 Ti"}, "top": {"eV_against_the_top_on_the_structures_mesh": 0.0, "parting_Ti1–Cl20_Å": 3.68, "bonded": "Ti to 1 N and 3 Ti; N to 1 Ti (×3); Cl to 2 Ti"}, "after": {"eV_against_the_top_on_the_structures_mesh": -0.32, "parting_Ti1–Cl20_Å": 5.0, "bonded": "Ti to 1 N and 3 Ti; N to 1 Ti (×3); Cl to 1 Ti"}}, "at_the_top": {"bonds_to_the_slab_Å": {"Ti1–N(s)": [2.12], "Ti1–Ti(s)": [2.86, 3.03, 3.13], "N6–Ti(s)": [2.21], "N15–Ti(s)": [2.2], "Cl20–Ti(s)": [2.66, 2.94], "N22–Ti(s)": [2.14]}, "own_bonds_Å": {"Ti1–N6": 2.03, "C2–N6": 1.47, "N6–C7": 1.47, "Ti1–N15": 2.12, "C11–N15": 1.47, "N15–C16": 1.47, "Ti1–Cl21": 2.32, "Ti1–N22": 2.09}, "bader_charge_e": -1.07, "bader_charges_e": {"Ti1": 1.86, "C2": 0.3, "N6": -1.14, "C7": 0.3, "C11": 0.3, "N15": -1.16, "C16": 0.3, "Cl20": -0.71, "Cl21": -0.64, "N22": -1.27}, "work_function_eV": {"clean": 3.18, "with_it": 4.13}, "d_band_centre_of_the_bonded_atoms_when_clean_eV": 0.79, "largest_move_of_a_slab_atom_Å": 0.2, "wavenumbers_cm-1": "45i 66 82 97 118 125 144 159 173 175 181 196 209 217 227 243 251 266 278 294 318 333 359 366 386 443 456 481 504 531 540 667 781 895 904 1005 1011 1052 1059 1078 1085 1102 1108 1189 1196 1357 1367 1386 1402 1412 1420 1423 1431 1435 1442 1447 1471 1491 2804 2816 2886 2888 2937 2938 2940 2941 3006 3032 3037 3057 3248 3401", "structure_Å": "Ti1 0.00 0.00 2.21; C2 2.01 -2.22 2.76; H3 1.82 -2.20 3.85; H4 1.34 -2.95 2.30; H5 3.06 -2.55 2.60; N6 1.83 -0.88 2.17; C7 2.89 -0.04 2.75; H8 2.84 -0.04 3.85; H9 2.84 0.99 2.38; H10 3.89 -0.45 2.46; C11 -1.29 -2.71 2.88; H12 -2.19 -3.35 2.82; H13 -1.03 -2.58 3.95; H14 -0.47 -3.24 2.38; N15 -1.57 -1.41 2.24; C16 -2.81 -0.91 2.86; H17 -3.04 0.11 2.54; H18 -2.70 -0.91 3.96; H19 -3.67 -1.57 2.60; Cl20 -2.58 2.61 2.33; Cl21 -0.02 0.03 4.54; N22 0.50 2.03 2.17; H23 -0.33 2.59 2.43; H24 1.22 2.23 2.87; Ti(s) 0.79 2.11 0.05; Ti(s) -1.45 -1.54 0.04; Ti(s) 1.57 -0.84 -0.02; N(s) -0.30 0.26 0.13; Ti(s) -2.86 4.26 -0.09; Ti(s) -2.20 1.44 -0.03"}}, "notes": ["Whatever has over nine atoms other than H is in a wider cell than the rest. Each energy is taken against its own cell's clean slab."], "run_times": ["a search for a fragment's poses with the learned potential PET-MAD (144 atoms): 1,087 s on 16 vCPUs (AMD EPYC).", "a search for a step's saddles with the learned potential PET-MAD (144 atoms): 1,348 s on 16 vCPUs (Intel Xeon).", "rev-vdW-DF2 search for a saddle and its ends in our DFT code, with the learned potential PET-MAD choosing the steps (144 atoms): 1,115 s on 16 vCPUs (AMD EPYC).", "rev-vdW-DF2 relaxation of a slab in our DFT code (120 atoms): 53 s on 16 vCPUs (AMD EPYC).", "rev-vdW-DF2 single point on a slab in our DFT code, with a search for lower electronic states, 3 runs (120 to 144 atoms): 85 to 949 s each on 16 vCPUs (AMD EPYC, Intel Xeon).", "r²SCAN+rVV10 single point on a slab in our DFT code, with a search for lower electronic states, 2 runs (120 to 144 atoms): 297 to 340 s each on 16 vCPUs (Intel Xeon).", "optB88-vdW single point on a slab in our DFT code, with a search for lower electronic states, 2 runs (120 to 144 atoms): 63 to 70 s each on 16 vCPUs (AMD EPYC, Intel Xeon).", "RPBE single point on a slab in our DFT code, with a search for lower electronic states, 2 runs (120 to 144 atoms): 44 to 45 s each on 16 vCPUs (AMD EPYC, Intel Xeon).", "searches for saddles and their ends with a learned potential, and not DFT (144 atoms): 36 s on one shared H100.", "rev-vdW-DF2 force constants of an adsorbate by finite differences in our DFT code, 4 runs (144 atoms): 936 to 1,588 s each on 16 vCPUs (AMD EPYC, Intel Xeon)."]}